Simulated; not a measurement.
{"formula": "Sr2MgAg4Zn3", "space_group": "P-4m2", "property": "plasma frequency and Fermi velocity", "method": {"name": "r²SCAN", "program": "The DFT code and BoltzTraP2 26.3.1", "known_error": "In our tests on 28 metals, its plasma frequencies missed the measured ones by 13% in the median and were mostly too high, most of all in the magnets Fe and FeSn, at 1.7 and 2.6 times the measured."}, "notes": ["BoltzTraP2 interpolated the bands from 243 irreducible k-points. The sums over the Fermi surface are at 300 K, without spin–orbit coupling. The plasma frequency is Drude's, unscreened. All electrons are taken to have one mean free path λ, which isn't calculated. Correlations that make electrons heavier are left out."], "structure": {"cell": {"a": 4.435, "c": 11.358}, "sites": [["Sr", "2g", 0, 0.5, 0.2606], ["Mg", "1a", 0, 0, 0], ["Ag", "1c", 0.5, 0.5, 0.5], ["Ag", "1d", 0, 0, 0.5], ["Ag", "2g", 0, 0.5, 0.8573], ["Zn", "1b", 0.5, 0.5, 0], ["Zn", "2g", 0, 0.5, 0.6261]], "relaxed_in": "r²SCAN", "starting_structure": "a calculated one from the Alexandria database"}, "values": {"plasma_frequency_eV": 5.35, "rms_fermi_velocity_1e5_m_per_s": 7.43, "resistivity_times_mean_free_path_1e-16_ohm_m2": 14.0, "lowest_plasma_frequency_eV": 5.07, "highest_plasma_frequency_eV": 5.49, "resistivity_times_mean_free_path_along_best_axis_1e-16_ohm_m2": 12.8, "resistivity_times_mean_free_path_along_worst_axis_1e-16_ohm_m2": 17.1}, "ground_state": {"method": "r²SCAN", "program": "dft", "energy_above_hull_meV_per_atom": 51, "magnetic_order": "none"}, "notes_on_the_results": {"notes": ["The plasma frequency is 5.49 eV in the ab plane and 5.07 along c, with a root mean square of 5.35. On their own k-mesh, these sums have 0.44 states per eV and atom at the Fermi level.", "The resistivity times λ is 12.8 × 10⁻¹⁶ Ω m² in the ab plane and 17.1 along c, with a harmonic mean of 14.0."]}, "run_times": {"this_property": ["r²SCAN single point with band energies (10 atoms, 196 k-points, bands at 45 k-points): 27 s on 4 vCPUs (AMD EPYC).", "r²SCAN single point with band energies, 4 runs (10 atoms, 196 k-points): from 14 s (bands at 105 k-points) to 40 s (bands at 320 k-points) on 16 vCPUs (AMD EPYC), summing to 1.8 min.", "BoltzTraP2, band interpolation and Boltzmann transport, 3 runs (10 atoms, 10 bands): from 14 s (243 irreducible k-points) to 17 s (45 irreducible k-points) on 4 vCPUs (AMD EPYC), summing to 46 s.", "Together these used 34 vCPU-minutes."]}}